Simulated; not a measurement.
{"formula": "Ba4PuN5", "space_group": "I4", "property": "electric field gradients and quadrupole couplings", "method": {"name": "r²SCAN", "program": "dft", "known_error": "In our tests on 74 crystals, none a known magnet or with a U, 83 quadrupole couplings lay typically 10% from the measured ones, but small ones can be far off, and in four salts with nearly degenerate d orbitals Fe's Mössbauer splittings were mostly 1.6 to 3 times too large."}, "notes": ["The gradients are for atoms at rest. Vzz is the tensor's principal value of largest size. A coupling is the size of eQVzz/h, for the isotope's tabulated quadrupole moment Q (Stone, IAEA, INDC(NDS)-0833, 2021). A site's number counts its element's sites in the structure's order.", "Spin–orbit coupling is left out, which can move the gradients at and beside Pu. In our tests it moved some heavy elements' by next to nothing, and Bi's in Bi₂Se₃ by over half.", "The gradients are those of the magnetic state, whose order, uneven filling of the orbitals or slight distortion can give a site a gradient or an asymmetry that the structure's symmetry forbids. Where it makes a site's atoms differ, the largest is given. An NQR line leaves out the hyperfine field of that order, which would split it.", "The remaining notes are on the crystal's structure and ground state.", "A partly filled 5f shell has several states in r²SCAN, and a calculation can end in one that is up to 0.1 eV per atom above the lowest, with another gap and another ranking of the magnetic orders.", "r²SCAN puts the filled 5f levels of plutonium too high and the empty ones too low, so the real gap may be much wider than r²SCAN's.", "The ground state's two gaps alone don't show whether spin–orbit coupling has inverted the bands.", "With spin–orbit coupling a gap in r²SCAN is usually too narrow, unless the bands are inverted, so it needn't be nearer the real one than the gap without.", "r²SCAN can choose the wrong magnetic order, or give one to a crystal that really has none."], "caution": "Some of these results are doubtful; see the notes after them.", "structure": {"cell": {"a": 8.529, "c": 5.565}, "sites": [["Ba", "8c", 0.1027, 0.2948, 0], ["Pu", "2a", 0, 0, 0.4856], ["N", "2a", 0, 0, 0.0953], ["N", "8c", 0.0792, 0.2268, 0.5004]], "relaxed_in": "r²SCAN", "starting_structure": "a calculated one from the Alexandria database"}, "values": {"sites": {"Ba": {"Vzz_1e21_V_per_m2": 16.4, "asymmetry": 0.96, "isotope": "137Ba", "quadrupole_coupling_size_MHz": 93.4, "highest_NQR_line_MHz": 53.4}, "Pu": {"Vzz_1e21_V_per_m2": null}, "N1": {"Vzz_1e21_V_per_m2": 1.1, "asymmetry": 0.0, "Vzz_axis": "along c (towards a neighbouring Pu)", "isotope": "14N", "quadrupole_coupling_size_MHz": 0.542, "highest_NQR_line_MHz": 0.407}, "N2": {"Vzz_1e21_V_per_m2": -2.04, "asymmetry": 0.78, "Vzz_axis": "at right angles to c", "isotope": "14N", "quadrupole_coupling_size_MHz": 1.01, "highest_NQR_line_MHz": 0.954}}}, "ground_state": {"method": "r²SCAN", "program": "dft", "energy_above_hull_meV_per_atom": 30, "magnetic_order": "antiferromagnetic"}, "notes_on_the_results": {"notes": ["In 10²¹ V/m², Vzz comes out as +38.5 (asymmetry 0.00) at Pu. That isn't given as a value, since the f shell may be partly filled, and this calculation can't be relied on for which of its orbitals are filled.", "By Löwdin's projections, N1's p orbital along the axis of Vzz holds 1.30 electrons, and the two across it 1.35 each on average; N2's p orbital along the axis of Vzz holds 1.37 electrons, and the two across it 1.29 each on average. These counts move charge from anions to cations, so they compare only between sites with like neighbours, and to about 0.03 electron. In our tests an imbalance of under 0.2 electron followed the gradient poorly.", "Where the asymmetry is near 1, Vzz's sign and axis say little.", "The remaining notes are on the crystal's structure and ground state.", "The ground state's moments on plutonium are the spins alone, without the orbital moments that spin–orbit coupling brings. The real moments on plutonium, and their order, may be quite different, or they may vanish."]}, "run_times": {"this_property": ["r²SCAN single point with electric field gradients (20 atoms, 128 k-points, spin-polarised): 2.9 min on 16 vCPUs (Intel Xeon).", "r²SCAN single point (20 atoms, 128 k-points, spin-polarised): 3.5 min on 16 vCPUs (Intel Xeon).", "Together these used 1.7 vCPU-hours."]}}